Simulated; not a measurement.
{"formula": "SrMg2Sb2", "space_group": "P-3m1", "property": "infrared spectrum", "method": {"name": "r²SCAN+rVV10, from the harmonic vibrations at Γ and the Born charges, with the response to a field in r²SCAN", "program": "dft", "known_error": "In our tests of r²SCAN on 200 measured infrared and Raman lines of 41 crystals, half of the frequencies were within 1.6% and nine in ten within 7%, soft ones worst, but no intensity was compared with a measurement."}, "notes": ["By symmetry, the optical modes are 2A1g + 2Eg, seen in Raman spectra alone; and 2A2u + 2Eu, seen in infrared spectra alone.", "The lines are at their harmonic, transverse frequencies. Stability away from Γ wasn't calculated. Intensities are areas, averaged over directions and for a mole of the formula as it's written. A relative one has the largest as 100, and is null where symmetry forbids the line. Brackets give the direction of the field that is absorbed. Only the main shares of the kinetic energy are given. A line with no motion named may still stretch bonds.", "The values leave out spin–orbit coupling.", "The remaining notes are on the crystal's structure and ground state.", "The gap in r²SCAN+rVV10 is typically 20 to 30% too narrow, by our tests.", "With spin–orbit coupling a gap in r²SCAN+rVV10 is usually too narrow, so it needn't be nearer the real one than the gap without."], "values": {"infrared_active_lines": 4, "strongest_line_cm-1": 221, "its_intensity_km_per_mol": 773, "total_intensity_km_per_mol": 1347, "highest_polar_longitudinal_frequency_cm-1": 265, "lines": [{"frequency_cm-1": 78, "symmetry": "Eg", "relative_intensity": null, "raman_active": true, "kinetic_energy": "Sb 89%"}, {"frequency_cm-1": 106, "symmetry": "Eu (⊥ c)", "relative_intensity": 17, "raman_active": false, "kinetic_energy": "Sr 77%, Sb 19%"}, {"frequency_cm-1": 124, "symmetry": "A1g", "relative_intensity": null, "raman_active": true, "kinetic_energy": "Sb 98%"}, {"frequency_cm-1": 127, "symmetry": "A2u (∥ c)", "relative_intensity": 30, "raman_active": false, "kinetic_energy": "Sr 71%, Sb 28%"}, {"frequency_cm-1": 220, "symmetry": "A1g", "relative_intensity": null, "raman_active": true, "kinetic_energy": "Mg 98%", "motion": "stretches Mg–Sb"}, {"frequency_cm-1": 221, "symmetry": "Eu (⊥ c)", "relative_intensity": 100, "raman_active": false, "kinetic_energy": "Mg 83%, Sb 17%", "motion": "stretches Mg–Sb"}, {"frequency_cm-1": 237, "symmetry": "Eg", "relative_intensity": null, "raman_active": true, "kinetic_energy": "Mg 89%", "motion": "stretches Mg–Sb"}, {"frequency_cm-1": 246, "symmetry": "A2u (∥ c)", "relative_intensity": 27, "raman_active": false, "kinetic_energy": "Mg 87%", "motion": "stretches Mg–Sb"}]}, "structure": {"cell": {"a": 4.709, "c": 7.818}, "sites": [["Sr", "1a", 0, 0, 0], ["Mg", "2d", "1/3", "2/3", 0.3723], ["Sb", "2d", "1/3", "2/3", 0.7429]], "relaxed_in": "r²SCAN+rVV10", "starting_structure": "a measured one from the Crystallography Open Database"}, "ground_state": {"method": "r²SCAN+rVV10", "program": "dft", "energy_above_hull_meV_per_atom": 0, "magnetic_order": "none"}, "notes_on_the_results": {"notes": ["The Born charges, as means over directions and each element's atoms, are 2.45 for Sr, 1.73 for Mg and −2.96 for Sb."]}, "run_times": {"this_property": ["r²SCAN+rVV10 finite-difference Γ-point phonons with their ground state (5 atoms, 144 k-points): 27 s on 16 vCPUs (AMD EPYC).", "r²SCAN DFPT permittivity and Born charges with their ground state (5 atoms, 144 k-points, 600-point k-mesh for the field's response in a reduced basis): 2.3 min on 4 vCPUs (AMD EPYC).", "Together these used 17 vCPU-minutes."]}}